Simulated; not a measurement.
{"formula": "KAsSe2", "space_group": "Cc", "property": "the band gap in LAK, TASK, mTASK or HLE17, semilocal stand-ins for a hybrid", "method": {"name": "a meta-GGA made for gaps, starting from the crystal as relaxed in r²SCAN+rVV10", "program": "VASP 6.6.1", "settings": {"functional": "LAK"}, "run_in": "LAK", "in_general": "Each meta-GGA is self-consistent on the ground state's structure and magnetic order, without spin–orbit coupling. Against measured gaps, our mean signed errors for s–p semiconductors and for insulators over 4.5 eV were: TASK +0.1 and −0.5 eV, mTASK +0.4 and +0.5, LAK −0.2 and −2.4, HLE17 −0.3 and −1.7, and r²SCAN −0.6 and −2.5. All were low for oxides with empty d shells, and TASK averaged −0.7 in oxides and fluorides. VASP gives the levels, and our own scripts find the band edges. Any check in GPAW calls Libxc through a wrapper of our own for LAK and HLE17, and makes some of its PAW files afresh.", "caveats": ["It is sometimes given in P1, a subgroup of this structure's Cc."]}, "values": {"band_gap_in_LAK_in_eV": 1.9, "excess_of_the_least_direct_gap_over_the_band_gap_in_LAK_in_eV": 0.08}, "structure": {"cell": {"a": 7.72, "b": 10.449, "c": 12.673, "beta": 108.74}, "sites": [["K", "4a", 0, 0.028, 0], ["K", "4a", 0.0606, 0.2808, 0.7653], ["As", "4a", 0.014, 0.4275, 0.4419], ["As", "4a", 0.0683, 0.3412, 0.173], ["Se", "4a", 0.3057, 0.4881, 0.2085], ["Se", "4a", 0.3557, 0.2259, 0.004], ["Se", "4a", 0.3409, 0.0529, 0.7416], ["Se", "4a", 0.3773, 0.1285, 0.4764]], "relaxed_in": "r²SCAN+rVV10", "starting_structure": "a calculated one from the Materials Project"}, "notes_on_the_results": {"notes": ["Band gap in LAK, by VASP, on the structure that r²SCAN+rVV10 gave: 1.90 eV, indirect, from a point near k = (0, 0.38, 0) to a point near k = (0.05, 1, −0.21). The least direct gap is 1.98 eV, at a point near k = (0.05, 1, −0.22). Here k is in the reciprocal axes of the conventional cell.", "Band gap in r²SCAN+rVV10 itself, by our DFT code in the ground state: 1.77 eV, indirect, from a point near k = (0, 0.35, 0) to a point near k = (0.05, 1, −0.21)."]}, "run_times": {"this_calculation": ["VASP, LAK ground state and band-edge search (16 atoms, 24 k-points): 9.8 min on 16 vCPUs (AMD EPYC)."]}}